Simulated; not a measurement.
{"material": "Ge/Si₀.₅₃₁₂₅Ge₀.₃₄₃₇₅Sn₀.₁₂₅ on Ge(001)", "family": "junctions of silicon, germanium and tin", "design": {"substrate": "Ge", "face": "001", "first": "Ge", "second": "Si0.53125Ge0.34375Sn0.125"}, "junction": "Ge/Si₀.₅₃₁₂₅Ge₀.₃₄₃₇₅Sn₀.₁₂₅ on Ge(001)", "substrate": "Ge", "face": "001", "method": "VASP 6.6.1, with our DFT code for larger cells. Each layer is strained to the substrate's lattice and relaxed in r²SCAN+rVV10. Its band edges are HSE06's, plus the shift that spin–orbit coupling gives the valence edge in r²SCAN. A superlattice of the two, relaxed in r²SCAN, lines them up. An alloy's conduction edge is the centre of its lowest unfolded valley. An alloy's valence edge comes from the centre of its cell's three top levels, split again by the standard three-band formula, with its parents' calculated splitting under this strain and the cell's own strength of spin–orbit coupling. For the second layer, our DFT code then relaxed the small cell and several random ones of 256 atoms in r²SCAN+rVV10, under the same strain, and calculated their levels in HSE06. The random cells' mean edges take the place of the small cell's. They are lined up with that cell by the mean potential at their atoms. The two programs' energies are matched at the small cell's highest filled and lowest empty levels, and our DFT code's unfolded weights are scaled to match VASP's in the small cell. The superlattice, the spin–orbit shift and the structures that are shown are the small cell's. In each random cell, the top levels that the strain leaves within 0.1 eV of the highest are averaged and split again, and a valley's centre leaves out levels over 1 eV above its median.", "check_against_measurements": {"summary": "Against 19 measured junctions on (001), the barrier for holes missed by 0.10 eV on average, which passed narrowly. Most were measured by only one laboratory each, 17 have pure silicon as one side, and only three differ in tin, by up to 10%. The four barriers for electrons all join silicon to alloys with at most 35% germanium, so those in germanium-rich or tin alloys are unchecked, as are junctions of germanium with its tin alloys, the (110) face and the gaps.", "properties": {"barrier for holes": {"bar": "met", "least_change_taken_as_resolved": "0.2 eV"}, "barrier for electrons": {"bar": "missed, with only four measured junctions against the six needed, though those were 0.05 eV off on average", "least_change_taken_as_resolved": "0.2 eV"}}}, "limits": "The atoms are at rest and the interfaces abrupt. Each layer is taken as coherent and uniform, whether or not it could be grown so. This method's gaps are mostly too small, by up to about 0.3 eV in cubic III–V compounds, 0.5 in cubic II–VI ones and 0.9 in ZnO, so it can close a narrow gap that is really open. The random cells' standard errors are only from the scatter between them, and their edges aren't known to have converged with their size. A widely spread valley's centre is only a rough stand-in for a band edge, since real states lie below it. It depends a little on how the two programs' energies are matched, and on how far up its levels are counted. Alloys of very unlike anions can have partly localised states above their valence edge. The check against measurements was made without the larger cells, so it doesn't test that step.", "definition": "A barrier is the step in energy that a carrier meets in passing from the first layer into the second, as the mean of the superlattice's two interfaces. For electrons it is the second layer's conduction edge less the first's, and for holes the first layer's valence edge less the second's.", "barriers_eV": {"HSE06": {"electrons": -0.125, "holes": 0.242}, "HSE06 with spin–orbit coupling": {"electrons": -0.125, "holes": 0.26}}, "alignment_as_calculated": "of type II, with electrons in the second layer and holes in the first, whose edges lie 0.59 eV apart, though its smaller barrier is near enough to zero for the method's error to change the type", "first_layer": {"material": "Ge", "cell": "four atoms", "unstrained_a_by_Vegards_law_A": 5.65, "mean_strain_in_plane_percent": 0.0, "strain_along_growth_axis_percent": 0.0, "mean_tensile_stress_in_plane_GPa": -0.0, "mean_bond_lengths_A": {"Ge–Ge": 2.447}, "band_gap_eV": {"HSE06": 0.812, "HSE06 with spin–orbit coupling": 0.716}, "HSE06_valleys_above_conduction_edge_eV": {"L": [-0.0, -0.0, 0.0, 0.0], "Γ": [0.09], "Δ": [0.24, 0.24, 0.24], "X": [0.44, 0.44, 0.44]}, "r2SCAN_splitting_of_top_two_valence_bands_eV": 0.0, "structure_before_relaxing": {"cell_A": [[3.995, 0.0, 0.0], [0.0, 3.995, 0.0], [0.0, 0.0, 5.65]], "symbols": ["Ge", "Ge", "Ge", "Ge"], "positions_A": [[0.0, 0.0, 0.706], [1.998, 0.0, 2.119], [1.998, 1.998, 3.531], [0.0, 1.998, 4.944]]}, "structure_after_relaxing": {"cell_A": [[3.995, 0.0, 0.0], [0.0, 3.995, 0.0], [0.0, 0.0, 5.65]], "symbols": ["Ge", "Ge", "Ge", "Ge"], "positions_A": [[0.0, 0.0, 0.706], [1.998, 0.0, 2.119], [1.998, 1.998, 3.531], [0.0, 1.998, 4.944]]}}, "second_layer": {"material": "Si0.53125Ge0.34375Sn0.125", "cell": "one special quasirandom structure of 32 atoms, and 4 random cells of 256 for its edges", "unstrained_a_by_Vegards_law_A": 5.644, "mean_strain_in_plane_percent": 0.11, "strain_along_growth_axis_percent": -0.26, "mean_tensile_stress_in_plane_GPa": 0.3, "mean_bond_lengths_A": {"Ge–Ge": 2.458, "Ge–Sn": 2.581, "Si–Ge": 2.42, "Si–Si": 2.375, "Si–Sn": 2.543, "Sn–Sn": 2.7}, "band_gap_eV": {"HSE06": 0.929, "HSE06 with spin–orbit coupling": 0.85}, "standard_errors_of_the_random_cells_mean_eV": {"valence_edge": 0.002, "conduction_edge": 0.003, "gap": 0.003}, "HSE06_valleys_above_conduction_edge_eV": {"Δ": [0.03, 0.03, 0.0], "X": [0.15, 0.15, 0.11], "L": [0.34, 0.34, 0.34, 0.34], "Γ": [1.14]}, "splitting_of_top_two_valence_bands_from_its_parents_under_this_strain_eV": 0.009, "small_cells_own_highest_level_above_the_valence_edge_eV": 0.066, "structure_before_relaxing": {"cell_A": [[7.99, 0.0, 0.0], [0.0, 7.99, 0.0], [0.0, 0.0, 11.277]], "symbols": ["Ge", "Ge", "Ge", "Si", "Si", "Ge", "Si", "Ge", "Ge", "Si", "Si", "Ge", "Si", "Si", "Si", "Si", "Sn", "Ge", "Sn", "Si", "Si", "Ge", "Sn", "Si", "Ge", "Si", "Ge", "Si", "Si", "Si", "Si", "Sn"], "positions_A": [[0.0, 0.0, 0.705], [1.998, 0.0, 2.114], [1.998, 1.998, 3.524], [0.0, 1.998, 4.934], [0.0, 0.0, 6.343], [1.998, 0.0, 7.753], [1.998, 1.998, 9.162], [0.0, 1.998, 10.572], [0.0, 3.995, 0.705], [1.998, 3.995, 2.114], [1.998, 5.993, 3.524], [0.0, 5.993, 4.934], [0.0, 3.995, 6.343], [1.998, 3.995, 7.753], [1.998, 5.993, 9.162], [0.0, 5.993, 10.572], [3.995, 0.0, 0.705], [5.993, 0.0, 2.114], [5.993, 1.998, 3.524], [3.995, 1.998, 4.934], [3.995, 0.0, 6.343], [5.993, 0.0, 7.753], [5.993, 1.998, 9.162], [3.995, 1.998, 10.572], [3.995, 3.995, 0.705], [5.993, 3.995, 2.114], [5.993, 5.993, 3.524], [3.995, 5.993, 4.934], [3.995, 3.995, 6.343], [5.993, 3.995, 7.753], [5.993, 5.993, 9.162], [3.995, 5.993, 10.572]]}, "structure_after_relaxing": {"cell_A": [[7.99, 0.0, 0.0], [0.0, 7.99, 0.0], [0.0, 0.0, 11.258]], "symbols": ["Ge", "Ge", "Ge", "Si", "Si", "Ge", "Si", "Ge", "Ge", "Si", "Si", "Ge", "Si", "Si", "Si", "Si", "Sn", "Ge", "Sn", "Si", "Si", "Ge", "Sn", "Si", "Ge", "Si", "Ge", "Si", "Si", "Si", "Si", "Sn"], "positions_A": [[0.054, -0.072, 0.671], [1.906, -0.036, 2.27], [1.964, 2.041, 3.612], [0.091, 2.018, 5.074], [0.039, 0.006, 6.299], [1.985, 0.007, 7.737], [1.999, 2.055, 9.116], [0.114, 2.01, 10.61], [0.034, 4.06, 0.722], [1.979, 4.028, 2.192], [2.008, 5.948, 3.573], [0.044, 5.957, 4.954], [0.035, 3.98, 6.347], [1.965, 4.001, 7.712], [1.873, 5.954, 9.018], [0.025, 5.971, 10.465], [3.958, 0.073, 0.737], [6.101, -0.082, 2.131], [6.024, 2.032, 3.6], [3.906, 2.007, 5.053], [3.956, -0.038, 6.3], [6.007, -0.088, 7.606], [5.976, 2.041, 9.116], [3.862, 2.121, 10.541], [3.949, 3.944, 0.802], [5.999, 4.061, 2.061], [5.975, 5.941, 3.557], [3.946, 5.976, 4.934], [3.958, 4.031, 6.347], [6.022, 4.088, 7.586], [6.134, 5.951, 9.0], [3.996, 5.896, 10.385]]}}, "superlattice_before_relaxing": {"cell_A": [[7.99, 0.0, 0.0], [0.0, 7.99, 0.0], [0.0, 0.0, 33.837]], "symbols": ["Ge", "Ge", "Ge", "Ge", "Ge", "Ge", "Ge", "Ge", "Ge", "Ge", "Ge", "Ge", "Ge", "Ge", "Ge", "Ge", "Ge", "Ge", "Ge", "Ge", "Ge", "Ge", "Ge", "Ge", "Ge", "Ge", "Ge", "Ge", "Ge", "Ge", "Ge", "Ge", "Ge", "Ge", "Ge", "Ge", "Ge", "Ge", "Ge", "Ge", "Ge", "Ge", "Ge", "Ge", "Ge", "Ge", "Ge", "Ge", "Ge", "Ge", "Ge", "Si", "Si", "Ge", "Si", "Ge", "Ge", "Si", "Si", "Ge", "Si", "Si", "Si", "Si", "Sn", "Ge", "Sn", "Si", "Si", "Ge", "Sn", "Si", "Ge", "Si", "Ge", "Si", "Si", "Si", "Si", "Sn", "Ge", "Ge", "Ge", "Si", "Ge", "Si", "Si", "Ge", "Sn", "Ge", "Sn", "Si", "Ge", "Si", "Ge", "Si"], "positions_A": [[7.99, 7.99, 0.706], [1.998, 7.99, 2.119], [1.998, 1.998, 3.531], [7.99, 1.998, 4.944], [7.99, 7.99, 6.356], [1.998, 7.99, 7.769], [1.998, 1.998, 9.181], [7.99, 1.998, 10.594], [7.99, 7.99, 12.006], [1.998, 7.99, 13.419], [1.998, 1.998, 14.831], [7.99, 1.998, 16.244], [7.99, 3.995, 0.706], [1.998, 3.995, 2.119], [1.998, 5.993, 3.531], [7.99, 5.993, 4.944], [7.99, 3.995, 6.356], [1.998, 3.995, 7.769], [1.998, 5.993, 9.181], [7.99, 5.993, 10.594], [7.99, 3.995, 12.006], [1.998, 3.995, 13.419], [1.998, 5.993, 14.831], [7.99, 5.993, 16.244], [3.995, 7.99, 0.706], [5.993, 7.99, 2.119], [5.993, 1.998, 3.531], [3.995, 1.998, 4.944], [3.995, 7.99, 6.356], [5.993, 7.99, 7.769], [5.993, 1.998, 9.181], [3.995, 1.998, 10.594], [3.995, 7.99, 12.006], [5.993, 7.99, 13.419], [5.993, 1.998, 14.831], [3.995, 1.998, 16.244], [3.995, 3.995, 0.706], [5.993, 3.995, 2.119], [5.993, 5.993, 3.531], [3.995, 5.993, 4.944], [3.995, 3.995, 6.356], [5.993, 3.995, 7.769], [5.993, 5.993, 9.181], [3.995, 5.993, 10.594], [3.995, 3.995, 12.006], [5.993, 3.995, 13.419], [5.993, 5.993, 14.831], [3.995, 5.993, 16.244], [0.054, 7.919, 17.621], [1.906, 7.954, 19.22], [1.964, 2.041, 20.562], [0.091, 2.018, 22.024], [0.039, 0.006, 23.249], [1.985, 0.007, 24.687], [1.999, 2.055, 26.066], [0.114, 2.01, 27.56], [0.034, 4.06, 17.672], [1.979, 4.028, 19.142], [2.008, 5.948, 20.523], [0.044, 5.957, 21.904], [0.035, 3.98, 23.297], [1.965, 4.001, 24.662], [1.873, 5.954, 25.968], [0.025, 5.971, 27.415], [3.958, 0.073, 17.687], [6.101, 7.908, 19.081], [6.024, 2.032, 20.55], [3.906, 2.007, 22.003], [3.956, 7.953, 23.25], [6.007, 7.902, 24.556], [5.976, 2.041, 26.066], [3.862, 2.121, 27.491], [3.949, 3.944, 17.752], [5.999, 4.061, 19.011], [5.975, 5.941, 20.507], [3.946, 5.976, 21.884], [3.958, 4.031, 23.297], [6.022, 4.088, 24.536], [6.134, 5.951, 25.95], [3.996, 5.896, 27.335], [0.054, 7.919, 28.879], [1.906, 7.954, 30.478], [1.964, 2.041, 31.82], [0.091, 2.018, 33.282], [0.034, 4.06, 28.931], [1.979, 4.028, 30.4], [2.008, 5.948, 31.781], [0.044, 5.957, 33.162], [3.958, 0.073, 28.945], [6.101, 7.908, 30.339], [6.024, 2.032, 31.809], [3.906, 2.007, 33.261], [3.949, 3.944, 29.01], [5.999, 4.061, 30.269], [5.975, 5.941, 31.765], [3.946, 5.976, 33.143]]}, "superlattice_after_relaxing": {"cell_A": [[7.99, 0.0, 0.0], [0.0, 7.99, 0.0], [0.0, 0.0, 33.837]], "symbols": ["Ge", "Ge", "Ge", "Ge", "Ge", "Ge", "Ge", "Ge", "Ge", "Ge", "Ge", "Ge", "Ge", "Ge", "Ge", "Ge", "Ge", "Ge", "Ge", "Ge", "Ge", "Ge", "Ge", "Ge", "Ge", "Ge", "Ge", "Ge", "Ge", "Ge", "Ge", "Ge", "Ge", "Ge", "Ge", "Ge", "Ge", "Ge", "Ge", "Ge", "Ge", "Ge", "Ge", "Ge", "Ge", "Ge", "Ge", "Ge", "Ge", "Ge", "Ge", "Si", "Si", "Ge", "Si", "Ge", "Ge", "Si", "Si", "Ge", "Si", "Si", "Si", "Si", "Sn", "Ge", "Sn", "Si", "Si", "Ge", "Sn", "Si", "Ge", "Si", "Ge", "Si", "Si", "Si", "Si", "Sn", "Ge", "Ge", "Ge", "Si", "Ge", "Si", "Si", "Ge", "Sn", "Ge", "Sn", "Si", "Ge", "Si", "Ge", "Si"], "positions_A": [[8.009, 7.974, 0.714], [2.008, 7.955, 2.133], [2.009, 1.985, 3.526], [7.987, 1.99, 4.927], [7.986, 7.989, 6.353], [1.999, 7.988, 7.763], [2.002, 1.99, 9.181], [7.989, 1.984, 10.582], [7.988, 7.997, 12.023], [1.995, 8.004, 13.439], [1.975, 2.028, 14.845], [7.997, 2.015, 16.32], [8.009, 3.99, 0.782], [2.02, 4.016, 2.162], [2.01, 5.993, 3.576], [7.978, 5.99, 4.944], [7.985, 3.987, 6.352], [1.997, 3.993, 7.77], [2.002, 5.997, 9.183], [7.991, 6.009, 10.588], [7.987, 3.993, 11.959], [1.968, 3.984, 13.379], [1.975, 5.966, 14.789], [8.022, 5.983, 16.27], [3.968, 7.964, 0.659], [5.977, 7.981, 2.086], [5.977, 1.983, 3.518], [3.996, 1.987, 4.949], [4.0, 7.989, 6.364], [5.993, 7.991, 7.77], [5.992, 1.99, 9.182], [4.0, 1.994, 10.6], [4.001, 7.996, 12.031], [5.998, 7.995, 13.457], [6.021, 2.028, 14.852], [3.996, 2.109, 16.21], [3.971, 4.003, 0.68], [5.967, 3.988, 2.117], [5.98, 5.992, 3.519], [4.009, 5.993, 4.965], [4.0, 3.987, 6.362], [5.995, 3.99, 7.776], [5.991, 5.997, 9.183], [3.998, 5.996, 10.608], [4.002, 3.99, 12.015], [6.026, 3.995, 13.401], [6.019, 5.968, 14.842], [3.969, 5.901, 16.166], [0.031, 7.972, 17.705], [1.933, 7.98, 19.227], [2.001, 2.053, 20.577], [0.088, 2.026, 21.998], [0.043, 0.02, 23.242], [1.981, 0.014, 24.687], [1.999, 2.056, 26.064], [0.116, 2.011, 27.551], [0.022, 4.023, 17.746], [2.009, 4.022, 19.141], [2.013, 5.954, 20.515], [0.062, 5.96, 21.919], [0.039, 3.975, 23.296], [1.964, 3.999, 24.667], [1.87, 5.957, 25.961], [0.025, 5.971, 27.401], [3.977, -0.008, 17.662], [6.073, 7.894, 19.13], [5.988, 2.043, 20.557], [3.907, 2.014, 22.043], [3.954, 7.953, 23.264], [6.011, 7.904, 24.553], [5.972, 2.042, 26.064], [3.856, 2.122, 27.487], [3.974, 4.027, 17.709], [5.981, 4.092, 19.045], [5.98, 5.943, 20.56], [3.938, 5.979, 21.9], [3.955, 4.039, 23.315], [6.025, 4.091, 24.536], [6.136, 5.954, 25.944], [3.995, 5.903, 27.327], [0.056, 7.915, 28.858], [1.892, 7.943, 30.472], [1.94, 2.039, 31.794], [0.092, 2.02, 33.291], [0.034, 4.064, 28.912], [1.969, 4.032, 30.389], [1.999, 5.941, 31.787], [0.009, 5.945, 33.143], [3.952, 0.076, 28.945], [6.11, 7.913, 30.315], [6.044, 2.032, 31.79], [3.898, 1.996, 33.18], [3.942, 3.947, 29.0], [6.001, 4.053, 30.242], [5.974, 5.937, 31.719], [3.971, 5.974, 33.104]]}, "run_times": ["r²SCAN+rVV10 relaxation of the 32-atom cell in our DFT code (32 atoms): 14 s on 16 vCPUs (AMD EPYC).", "HSE06 levels of the 32-atom cell in our DFT code (32 atoms): 22 s on 16 vCPUs (AMD EPYC).", "r²SCAN+rVV10 relaxation of a random cell of 256 atoms in our DFT code, 4 runs (256 atoms): 194 to 266 s each on 32 vCPUs (AMD EPYC, Intel Xeon).", "HSE06 levels of a random cell of 256 atoms in our DFT code, 4 runs (256 atoms): 17 to 22 s each on one H200."]}